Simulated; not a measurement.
{"formula": "PdBr3F", "space_group": "C2/m", "property": "relaxed structure and formation energy", "method": {"name": "r²SCAN", "program": "dft", "known_error": "On layered and molecular crystals in our tests, it missed measured formation enthalpies by 0.09 eV per atom on average, and without dispersion forces made volumes 4% too large. Its competing phases and elements may have used any of our builds. Put on one zero, their energies agreed within 0.13 meV per atom in nine of ten, but about one magnetic run in fifty ended in another state."}, "notes": ["The hull is built from a list of measured and predicted phases of these elements, in the same method. Most of those were relaxed by a learned potential and then loosely by DFT, which in a few left the potential's cell as it was.", "In our tests the cohesive energies of 22 transition metals missed by 0.4 eV per atom on average, and a compound carries its elements' errors in proportion.", "The states at the Fermi level are averaged over about 0.1 eV.", "A label such as Pd1 counts that element's sites, in the structure's order.", "The formation energy is relative to fcc Pd (ferromagnetic in r²SCAN, unlike the real metal; the moments lower that metal by about 10 meV per Pd atom), solid Br₂ and F₂ molecules.", "Our list of phases has no other structure of this formula, so none was compared."], "caution": "Some of these results are doubtful; see the notes after them.", "values": {"formation_energy_eV_per_atom": -0.512, "energy_above_hull_meV_per_atom": 76, "cohesive_energy_eV_per_atom": 2.31, "band_gap_eV": 0.0, "states_at_fermi_level_per_eV_per_atom": 0.21, "unenhanced_sommerfeld_coefficient_mJ_per_K2_per_mol_of_atoms": 0.5, "density_g_per_cm3": 5.16, "volume_Å3_per_atom": 23.49, "magnetic_order": "none", "dimensions_of_bonding": 1, "is_polar": false, "nearest_neighbours_Å": {"Pd–F": 1.93, "Pd–Br": 2.44}, "neighbours": {"Pd1": "4 Br (2 at 2.44 and 2 at 2.46 Å) [PdBr₄ square]", "Pd2": "2 F at 1.93 Å (180° apart) and 4 Br (2 at 2.50 and 2 at 2.52 Å) [PdF₂Br₄ octahedron]", "Br1": "1 Pd at 2.46 Å and 2 Br at 2.86 Å", "Br2": "1 Pd at 2.50 Å and 2 Br at 2.86 Å", "Br3": "2 Pd at 2.44 and 2.52 Å (104° apart)", "F": "1 Pd at 1.93 Å"}, "shortest_distances_of_other_pairs_Å": {"Pd–Pd": 3.92}, "lowest_mixture_of_other_formulas": [{"formula": "PdBr3", "space_group": "C2/c", "share_of_atoms": 0.533, "formation_energy_eV_per_atom": -0.362, "structure_is_by_analogy": true}, {"formula": "PdF3", "space_group": "R-3", "share_of_atoms": 0.267, "formation_energy_eV_per_atom": -1.483, "structure_is_from": "our own calculations"}, {"formula": "Br2", "share_of_atoms": 0.2}], "energy_above_that_mixture_meV_per_atom": 76}, "structure": {"cell": {"a": 9.218, "b": 10.62, "c": 5.675, "beta": 122.25}, "sites": [["Pd", "2a", 0, 0, 0], ["Pd", "2d", 0, 0.5, 0.5], ["Br", "4g", 0, 0.2316, 0], ["Br", "4h", 0, 0.2643, 0.5], ["Br", "4i", 0.2251, 0, 0.495], ["F", "4i", 0.3653, 0, 0.0983]], "relaxed_in": "r²SCAN", "before_relaxation": {"source": "a calculated one from the Alexandria database", "space_group": "C2/m", "cell": {"a": 9.556, "b": 10.73, "c": 5.63, "beta": 121.5}, "sites": [["Pd", "2a", 0, 0, 0], ["Pd", "2d", 0, 0.5, 0.5], ["Br", "4g", 0, 0.2307, 0], ["Br", "4h", 0, 0.2617, 0.5], ["Br", "4i", 0.2278, 0, 0.4892], ["F", "4i", 0.3723, 0, 0.0915]]}}, "notes_on_the_results": {"notes": ["DFT reaches this structure both by itself and after a learned potential has taken the relaxation's first steps. No distortion of lower symmetry was looked for, except any that an order of spins or orbitals brings, so the crystal may be unstable against one.", "Through its 4 Br, Pd1 shares corners with 2 Pd (Pd–Br–Pd 104°). Through its 4 Br and 2 F, Pd2 shares corners with 2 Pd (Pd–Br–Pd 104°).", "The strongest bonds, judged by their lengths, form chains, and the shortest contact between those is Br–Br at 2.86 Å.", "No lower state came from starting with parallel or opposed spins.", "Its electrons could fill whole bands, but these overlap the next by at least 1.79 eV.", "In our runs, under 1% of the halogen-rich crystals that began from a measured structure were metals without moments. So the real crystal may distort, split its valences or take moments, and have a gap, though HSE06 seldom opened one in such a metal's own structure."]}, "run_times": {"relaxation_and_ground_state": ["The learned potential PET-MAD, first guess at the structure, which DFT may not use (10 atoms): 10 s on 4 vCPUs (AMD EPYC).", "r²SCAN single point, 10 runs (10 atoms): from 9 s (80 k-points, light settings) to 23 s (80 k-points, spin-polarised, light settings) on 4 vCPUs (Intel Xeon), summing to 2.6 min.", "r²SCAN single point, 8 runs (20 atoms, spin-polarised, light settings): from 7 s (45 k-points) to 41 s (40 k-points) on 16 vCPUs, summing to 2.3 min.", "r²SCAN relaxation, 4 runs (10 atoms): from 10 s (75 k-points, spin-polarised, 5 steps) to 35 s (441 k-points, 6 steps) on 16 vCPUs (Intel Xeon), summing to 90 s.", "r²SCAN single point with band energies (10 atoms, 192 k-points, bands at 303 k-points): 27 s on 16 vCPUs (Intel Xeon).", "Together these used 79 vCPU-minutes."]}}